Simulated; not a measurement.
{"formula": "BaGdCuSeS2", "space_group": "Cmcm", "property": "altermagnetism and spin splitting", "method": {"name": "r²SCAN+rVV10", "program": "dft", "known_error": "Its classing of a given order agreed with a second analysis for all 137 antiferromagnets in our tests, so it is as sure as the calculated order and structure."}, "notes": ["The remaining notes are on the crystal's structure and ground state.", "The gap in r²SCAN+rVV10 is typically 20 to 30% too narrow, by our tests.", "r²SCAN+rVV10 can choose the wrong magnetic order, or give one to a crystal that really has none."], "values": {"is_altermagnet": false, "largest_spin_moment_within_a_sphere_μB": 6.96, "best_other_order_less_best_altermagnet_meV_per_magnetic_atom": -0.5}, "structure": {"cell": {"a": 4.064, "b": 13.668, "c": 10.553}, "sites": [["Ba", "4c", 0, 0.2447, 0.25], ["Gd", "4a", 0, 0, 0], ["Cu", "4c", 0, 0.5328, 0.25], ["Se", "4c", 0, 0.926, 0.25], ["S", "8f", 0, 0.371, 0.5689]], "relaxed_in": "r²SCAN+rVV10", "starting_structure": "a calculated one from the Open Quantum Materials Database"}, "ground_state": {"method": "r²SCAN+rVV10", "program": "dft", "energy_above_hull_meV_per_atom": 22, "magnetic_order": "antiferromagnetic"}, "notes_on_the_results": {"notes": ["In the calculated order, spins are opposed in all of the Gd–Gd pairs at 4.06 Å and in all at 5.28 Å. The real crystal's pattern can be another.", "It isn't an altermagnet, since a translation takes one spin's atoms to the other's, which makes the two spins' bands the same at every k-point. Of the orders that were searched, the best altermagnet lies 0.5 meV per Gd higher. That compares the best order of each sort on the structure and k-points of the search's rougher runs, and so leaves out what each gains by relaxing."]}}